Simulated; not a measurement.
{"material": "amorphous Si₁₇Te₅₆Se₂₇", "nominal_atomic_percent": {"Se": 27.0, "Si": 17.0, "Te": 56.0}, "how_its_cells_were_made": "A learned potential (a NEP) cooled 6 melts of about 100 atoms (starting temperature 1200 K) at 0.7 K/ps, under 0.3 GPa, and another, PET-MAD, annealed them. VASP, in r²SCAN+rVV10 without spin, then relaxed each glass's atoms and volume at 0 K. The melts were cooled under a load, which was chosen to bring six trial glasses near their measured densities. So fast a quench leaves more disorder than a real glass has, and the composition may really crystallise or unmix.", "cell": "Number 6 of 6. One cell's values scatter about the glass's.", "atoms_in_the_cell": {"Se": 27, "Si": 17, "Te": 56}, "structure": {"method": "A learned potential's quench, last relaxed in r²SCAN+rVV10 by our DFT code.", "cubic_cell_side_angstrom": 15.133, "positions_angstrom": {"Se": [[1.56, 10.42, 12.52], [2.49, 0.72, 2.52], [14.83, 14.39, 9.72], [8.5, 13.62, 10.78], [10.49, 7.4, 5.27], [2.04, 2.57, 9.5], [3.54, 14.81, 11.24], [10.21, 4.35, 10.36], [5.32, 5.39, 9.82], [11.85, 4.44, 7.04], [7.84, 2.06, 11.34], [11.63, 12.22, 8.76], [13.95, 13.95, 3.01], [0.36, 3.64, 6.4], [5.46, 12.08, 12.47], [4.8, 15.01, 14.71], [8.25, 10.14, 10.42], [2.69, 14.76, 7.32], [9.25, 7.49, 12.63], [0.27, 12.61, 15.08], [14.69, 12.97, 6.56], [5.1, 8.83, 8.69], [13.88, 3.78, 9.85], [14.57, 10.56, 9.59], [11.85, 10.33, 12.08], [8.72, 11.07, 13.77], [5.39, 1.75, 8.82]], "Si": [[3.35, 1.83, 7.77], [14.08, 12.09, 1.76], [5.39, 14.38, 12.58], [3.44, 1.66, 14.21], [0.42, 14.85, 7.57], [13.99, 4.73, 7.77], [11.79, 3.33, 9.04], [2.39, 8.27, 12.65], [0.75, 10.42, 14.65], [13.91, 12.54, 8.68], [7.62, 15.12, 12.24], [10.0, 2.63, 11.87], [12.3, 10.29, 9.84], [3.92, 1.86, 10.59], [4.34, 7.36, 10.32], [9.64, 9.67, 12.2], [7.66, 11.81, 11.88]], "Te": [[10.22, 3.74, 14.14], [8.23, 7.99, 1.49], [14.82, 2.01, 2.22], [14.13, 1.9, 14.55], [1.86, 7.02, 10.54], [11.08, 9.09, 3.34], [8.01, 2.21, 0.11], [3.38, 3.29, 5.72], [3.22, 10.57, 8.93], [2.05, 7.05, 6.69], [1.23, 0.72, 13.28], [13.83, 5.89, 3.74], [5.91, 2.61, 4.81], [12.13, 5.1, 1.74], [12.87, 10.52, 4.95], [0.05, 10.35, 3.36], [9.14, 1.93, 3.21], [3.68, 6.42, 3.26], [7.42, 6.68, 8.88], [10.01, 13.28, 2.81], [11.76, 0.26, 2.49], [14.32, 1.4, 6.13], [9.71, 1.69, 6.07], [12.04, 10.98, 0.81], [8.78, 14.81, 14.46], [7.18, 5.43, 1.51], [5.0, 8.75, 4.02], [3.54, 2.8, 1.36], [6.33, 11.84, 6.76], [4.35, 14.8, 4.1], [2.61, 9.6, 1.06], [5.96, 11.22, 2.59], [2.3, 12.62, 4.07], [11.46, 8.04, 9.06], [4.91, 8.25, 12.63], [8.21, 14.39, 6.59], [14.7, 4.73, 14.01], [2.13, 9.77, 6.52], [12.4, 5.7, 12.89], [8.35, 4.4, 7.6], [11.74, 0.87, 11.56], [9.53, 8.82, 7.17], [3.37, 12.3, 1.55], [9.88, 4.65, 3.34], [10.3, 12.94, 5.55], [13.91, 8.92, 15.1], [7.12, 5.04, 5.22], [6.7, 13.97, 2.91], [14.46, 7.18, 7.47], [4.62, 6.09, 0.65], [0.8, 4.51, 2.54], [1.42, 7.13, 14.7], [11.22, 0.89, 8.79], [7.67, 10.42, 4.94], [4.44, 3.33, 12.58], [10.44, 7.34, 14.93]]}}, "density": {"method": "The volume that VASP's r²SCAN+rVV10 gave after the learned potential's quench.", "known_error": "It was about 4% under the measured density in 32 chalcogenide glasses and films.", "g_per_cm3": 4.67}, "thermal_conductivity": {"method": "Calculated by the harmonic theory of Allen and Feldman, in r²SCAN+rVV10 without spin, by our plane-wave PAW DFT code. That relaxed the cell's atoms again at its volume, to 0.003 eV/Å, and found its force constants by perturbation theory, at 300 eV and Γ. They were interpolated to 4×4×4 wavevectors. The long-ranged forces of the Born charges are left out in this cell, where the filled and empty levels at that k-point, which may be a defect's, lie within 0.5 eV, and the levels there are smeared by 0.05 eV. A mode's diffusivity sums its couplings to the others by the heat flux, and we gave that sum's delta function a Gaussian's standard deviation of 0.32 meV, which is four spacings of the lower half of the modes. The modes have Bose–Einstein statistics, and the structure is frozen at every temperature. Anharmonicity, the long free paths of sound waves, any electrons' heat and a film's interfaces are left out.", "known_error": "It usually reads low, and it failed its check on changes. For about 35 chalcogenide glasses and films at room temperature, it gave a median of about 0.75 of the measured value, and 0.6 to 1.15 for eight in ten. Most bulk selenides read about 0.7, as did Ge₂Sb₂Te₅, the best-measured film, while one laboratory's films and two Te-rich glasses mostly read high. It followed the changes among bulk Ge–Ga–Se glasses, but among like tellurides it did worse than assuming none. Other temperatures are unchecked, and many such glasses soften or crystallise below 600 K.", "cautions": ["Some of these results are doubtful; see the notes after them."], "at_300_k_w_per_m_k": 0.128, "along_x_y_and_z_at_300_k_w_per_m_k": [0.145, 0.128, 0.111], "by_temperature_w_per_m_k": {"100 K": 0.119, "150 K": 0.124, "200 K": 0.126, "250 K": 0.127, "300 K": 0.128, "400 K": 0.129, "500 K": 0.129, "600 K": 0.129}, "notes_on_the_results": {"cautions": ["In this cell, some interpolated modes away from Γ are imaginary, and are left out."]}}, "run_times": ["r²SCAN+rVV10 relaxation, perturbation theory and Allen–Feldman sums in our DFT code (100 atoms): 2,520 s on 16 vCPUs (AMD EPYC)."]}